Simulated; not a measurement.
{"formula": "EuGa2Se4", "space_group": "Fddd", "property": "a calculation that gave no result", "of": "relaxed structure and ground state", "method": {"name": "LAK", "program": "VASP 6.6.1", "in_general": "The crystal is relaxed with density functional theory in VASP, a plane-wave PAW code, using LAK, a meta-GGA functional, with spin. DFT starts from a learned potential's guess (PET-MAD or PET-OMat) where that lies near the starting structure, and from the starting structure too where the guess goes far. A few collinear magnetic orders are tried wherever a moment survives, and the relaxation keeps the starting symmetry unless such an order lowers it. All this is at 0 K, for perfectly ordered crystals, without zero-point energy, spin–orbit coupling, a Hubbard U or long-range dispersion forces. VASP gives the energies, forces and stresses, and our own optimiser moves the atoms and the cell, with the stress corrected for the finite cutoff."}, "notes": ["Its times may leave out other runs that it had begun."], "structure": {"relaxed_in": null, "starting_structure": "a measured one from the Crystallography Open Database", "before_relaxation": {"space_group": "Fddd", "origin_choice": 2, "cell": {"a": 12.736, "b": 21.336, "c": 21.579}, "sites": [["Eu", "8a", 0.125, 0.125, 0.125], ["Eu", "8b", 0.125, 0.125, 0.625], ["Eu", "16g", 0.125, 0.125, 0.3731], ["Ga", "32h", 0.0842, 0.3044, 0.2498], ["Ga", "32h", 0.1233, 0.2614, 0.7506], ["Se", "32h", 0.0012, 0.2502, 0.3352], ["Se", "32h", 0.0014, 0.2502, 0.665], ["Se", "32h", 0.0008, 0.3432, 0.4986], ["Se", "32h", 0.0148, 0.0813, 0.751]]}}, "notes_on_the_results": {"notes": ["It was stopped before it finished."]}, "run_times": {"this_calculation": ["The learned potential PET-OMat, first guess at the structure, which DFT may not use (56 atoms): 11 s on 4 vCPUs (AMD EPYC).", "VASP, LAK single point (56 atoms, 4 k-points, spin-polarised, light settings): 3.2 h on 16 vCPUs (AMD EPYC).", "The learned potential PET-OMat, finite-difference Hessian to precondition DFT's relaxation (56 atoms): 15 s on 4 vCPUs (Intel Xeon).", "VASP, LAK relaxation, unfinished (56 atoms, 2×2×2 k-mesh, spin-polarised): 5.0 h on 32 vCPUs (Intel Xeon).", "Together these used 211 vCPU-hours."]}}